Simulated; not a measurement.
{"reaction": "SiEt4 → SiEt3 + Et", "what": "Loss of Et from tetraethylsilane as a radical, in the gas", "ligands": {"Et": "ethyl"}, "about": "Each species is calculated as one uncharged molecule in vacuum, in its lowest form found, whatever its form in a real solid, liquid or vapour. Molecules are chosen to fill series, and some have never been made.", "series": ["Loss of Et from MEt4 as a radical, in the gas", "Loss of X from SiX4 as a radical, in the gas", "Loss of Et from SiEtZ3 as a radical, in the gas", "Loss of Et from SiEtₙH₄₋ₙ as a radical, in the gas", "Loss of Et from SiEtₙ as a radical, in the gas"], "method": {"program": "The DFT code, in Gaussian basis sets, with all electrons and scalar relativity (X2C).", "structures": "Shapes, conformers and spins were searched with the learned potential OrbMol-v2. The lowest few of each spin were then relaxed in PBE0-D3(BJ), which also gave the harmonic vibrations. That used x2c-TZVPPall on C and H, and the energies' basis on other atoms.", "energies": "Single points on those structures, each with a search for lower electronic states, in x2c-TZVPPall (quadruple zeta from K on) with added diffuse functions, and with no counterpoise correction. Open shells are unrestricted, and so is a singlet where that lowers it. Each species has the spin that is lowest in ωB97M-V, which is the main method. ωB97M(2) is a double hybrid.", "CCSD(T)": "On restricted Hartree–Fock orbitals, in x2c-TZVPPall, plus MP2's change on going to x2c-QZVPPall with added diffuse functions. Hf to Hg instead have cc-pwCVTZ-PP and cc-pwCVQZ-PP, with core potentials. The valence is correlated, with any shells just under it, and the rest is frozen. It isn't extrapolated to a complete basis.", "thermal_terms": "An ideal gas at 1 bar, of rigid rotors with PBE0-D3(BJ)'s unscaled harmonic vibrations. The entropy of modes under about 100 cm⁻¹ is damped by Grimme's formula. Only one conformer counts, so entropies and free energies of floppy molecules are rough. All the methods share these terms, and the spin–orbit shift.", "charges_and_bond_orders": "Intrinsic charges and spin populations come from the DFT code's own form of intrinsic atomic orbitals, and bond orders are Wiberg–Mayer indices in similar orbitals.", "spin_orbit_coupling": "Only degenerate radicals' first-order lowering is counted, from their PBE0 orbitals, or for a free atom from the DFT code's built-in PBE atom."}, "check_against_measurements": "On 36 measured main-group bond enthalpies (nearly all to H, halogens or alkyls, and none of them to Ga or In), ωB97M-V is off by a mean of 10 kJ/mol (3.1%), and passes the marks that were set beforehand. Its changes between like molecules are 18% off, and 40 of the 40 clear ones have the right sign. The other methods' mean errors are PBE0-D3(BJ) 4.7% on 39, r²SCAN-D4 5.4% on 39, ωB97M(2) 3.3%, CCSD(T) 3.3% on 38. Cases that the two ωB97M functionals were probably fitted to don't count for those.", "check_of_the_search": "Of 139 random reactions that were searched again, with 2.5 times the effort and other random starts, 0 of 263 species and 2 of 32 saddles came out over 4 kJ/mol lower. The largest fall in a barrier was 41 kJ/mol (13%). The reaction enthalpies moved by a mean of 0.1 kJ/mol (0.04%). That leaves out 1 whose repeat hadn't ended.", "products_less_reactants": {"enthalpy_at_298_K_kJ_per_mol": {"ωB97M-V": 376.9, "PBE0-D3(BJ)": 350.9, "r²SCAN-D4": 333.7, "ωB97M(2)": 374.9, "CCSD(T)": 368.1}, "agreement": "The 5 values agree on its sign. They span 43 kJ/mol, or 11% of ωB97M-V's.", "its_parts_kJ_per_mol": {"ωB97M-V electronic energy": 391.5, "spin–orbit shift": 0.0, "PBE0-D3(BJ) zero-point energy": -18.5, "heating to 298 K": 4.0}, "PBE0-D3(BJ)_entropy_at_298_K_J_per_mol_K": 210, "ωB97M-V_Gibbs_energy_at_1_bar_kJ_per_mol": {"298 K": 314, "500 K": 271, "700 K": 228}, "D3(BJ)_dispersion's_part_of_PBE0's_value_kJ_per_mol": 15.4}, "the_broken_bond_in_PBE0-D3(BJ)": {"ligand": "Et", "distances_Å": {"Si–C": 1.884}, "bond_order": 0.88, "relaxed_force_constant_N_per_m": 272, "ligand's_intrinsic_charge_e": -0.28, "ligand's_Bader_charge_e": -0.7, "electronic_energy_to_part_the_unrelaxed_fragments_kJ_per_mol": 403, "their_relaxation_afterwards_kJ_per_mol": {"the rest": -1, "the ligand": -37}}, "ceilings_on_the_rate": {"method": "A rough ceiling, as no path was searched: the equilibrium constant, times the rate at which the two products would rejoin if every collision of hard spheres 5 Å across did so, and at most kT/h. A barrier to rejoining, a change of spin or the need to line up makes the real rate lower, perhaps by powers of ten. It's the forward rate alone, in the high-pressure limit, so a small molecule at a reactor's pressure can be far slower, and a surface far faster. The rates aren't checked against measurements, and an error of 10 kJ/mol changes one 8-fold at 300 °C. The methods share their entropies, whose error can be tenfold too, and isn't in the spread.", "200 °C": {"log10_of_the_rate_per_s": {"ωB97M-V": -20.7, "PBE0-D3(BJ)": -17.8, "r²SCAN-D4": -15.9, "ωB97M(2)": -20.4, "CCSD(T)": -19.7}, "spread_across_methods_in_powers_of_ten": 4.8, "in_ωB97M-V": {"set_by": "the products' parting", "ΔH_kJ_per_mol": 377, "log10_of_the_prefactor_of_exp(−ΔH/RT)_per_s": 20.9}}, "300 °C": {"log10_of_the_rate_per_s": {"ωB97M-V": -13.4, "PBE0-D3(BJ)": -11.0, "r²SCAN-D4": -9.5, "ωB97M(2)": -13.2, "CCSD(T)": -12.6}, "spread_across_methods_in_powers_of_ten": 3.9, "in_ωB97M-V": {"set_by": "the products' parting", "ΔH_kJ_per_mol": 376, "log10_of_the_prefactor_of_exp(−ΔH/RT)_per_s": 20.9}}, "400 °C": {"log10_of_the_rate_per_s": {"ωB97M-V": -8.3, "PBE0-D3(BJ)": -6.3, "r²SCAN-D4": -5.0, "ωB97M(2)": -8.2, "CCSD(T)": -7.6}, "spread_across_methods_in_powers_of_ten": 3.4, "in_ωB97M-V": {"set_by": "the products' parting", "ΔH_kJ_per_mol": 375, "log10_of_the_prefactor_of_exp(−ΔH/RT)_per_s": 20.8}}}, "species": [{"species": "SiEt4", "name": "tetraethylsilane", "formula": "C8H20Si", "spin": "singlet", "starts_relaxed": {"by the learned potential": 32, "by DFT, until clearly higher": 3}, "in_PBE0-D3(BJ)": {"bonds_to_the_centre": [{"ligand": "Et", "count": 4, "distances_Å": {"Si–C": 1.884}, "bond_order": 0.88, "relaxed_force_constant_N_per_m": 272, "ligand's_intrinsic_charge_e": -0.28}], "angles_degrees": {"C–Si–C": [109, 110]}, "centre's_charge_e": {"intrinsic": 1.14, "Bader": 2.81}, "dipole_moment_D": 0.0, "highest_filled_level_eV": -7.64, "orbital_gap_eV": 7.41, "zero_point_energy_kJ_per_mol": 690.2, "entropy_at_298_K_J_per_mol_K": 475, "strongest_harmonic_infrared_bands_[cm⁻¹,km/mol]": [[735, 165], [745, 73], [1039, 93], [3038, 207], [3108, 273]], "atoms_Å": "Si 0.000 0.000 0.000; C 0.642 1.470 2.382; C 1.039 0.254 1.551; H -0.393 1.399 2.725; H 0.727 2.394 1.806; H 1.270 1.582 3.269; H 0.973 -0.655 2.159; H 2.090 0.328 1.252; C -2.111 -1.330 1.420; C -1.816 -0.175 0.469; H -1.566 -1.222 2.361; H -3.173 -1.397 1.666; H -1.817 -2.290 0.988; H -2.399 -0.286 -0.451; H -2.148 0.771 0.911; C 1.610 1.725 -1.638; C 0.185 1.482 -1.149; H 1.994 0.866 -2.193; H 1.673 2.593 -2.298; H 2.294 1.901 -0.804; H -0.191 2.369 -0.628; H -0.486 1.339 -2.002; C -0.152 -1.880 -2.165; C 0.592 -1.562 -0.872; H -1.221 -2.019 -1.989; H -0.049 -1.072 -2.894; H 0.220 -2.792 -2.637; H 0.504 -2.399 -0.171; H 1.664 -1.459 -1.069"}}, {"species": "SiEt3", "name": "triethylsilicon", "formula": "C6H15Si", "spin": "doublet", "⟨S²⟩_in_ωB97M-V": 0.751, "starts_relaxed": {"by the learned potential": 32, "by DFT, until clearly higher": 3}, "in_PBE0-D3(BJ)": {"bonds_to_the_centre": [{"ligand": "Et", "count": 3, "distances_Å": {"Si–C": 1.889}, "bond_order": 0.91, "relaxed_force_constant_N_per_m": 259, "ligand's_intrinsic_charge_e": -0.27}], "angles_degrees": {"C–Si–C": [110, 111]}, "centre's_charge_e": {"intrinsic": 0.8, "Bader": 2.06}, "centre's_intrinsic_spin_population": 0.89, "dipole_moment_D": 0.77, "highest_filled_level_eV": -5.15, "orbital_gap_eV": 3.63, "zero_point_energy_kJ_per_mol": 515.9, "entropy_at_298_K_J_per_mol_K": 429, "strongest_harmonic_infrared_bands_[cm⁻¹,km/mol]": [[719, 97], [1036, 60], [3039, 115], [3107, 89], [3114, 87]], "atoms_Å": "Si 0.000 0.000 0.000; C -1.116 -1.481 2.204; C -1.301 -0.231 1.350; H -1.893 -1.568 2.967; H -1.149 -2.386 1.595; H -0.153 -1.473 2.720; H -2.287 -0.235 0.877; H -1.279 0.666 1.983; C 0.742 1.981 -1.955; C -0.299 1.636 -0.895; H 0.523 2.934 -2.442; H 0.785 1.215 -2.732; H 1.742 2.059 -1.522; H -1.299 1.606 -1.338; H -0.337 2.425 -0.132; C 1.994 1.053 1.764; C 1.740 -0.050 0.735; H 1.300 0.983 2.605; H 3.006 0.999 2.171; H 1.871 2.046 1.325; H 1.898 -1.034 1.187; H 2.464 0.020 -0.082"}}, {"species": "Et", "name": "ethyl radical", "formula": "C2H5", "smiles": "[CH2]C", "spin": "doublet", "⟨S²⟩_in_ωB97M-V": 0.753}], "run_times": ["search over shapes, conformers and spins, with the learned potential OrbMol-v2, 3 runs (7 to 29 atoms): 14 to 74 s each on 4 vCPUs (AMD EPYC, Intel Xeon).", "PBE0-D3(BJ) relaxations and vibrations, in the DFT code (29 atoms): 116 s on 16 vCPUs (AMD EPYC).", "single points in four functionals, with PBE0's charges and bond orders, in the DFT code (29 atoms): 79 s on 16 vCPUs (AMD EPYC).", "PBE0-D3(BJ) relaxations and vibrations, in the DFT code (22 atoms): 154 s on 8 vCPUs (AMD EPYC).", "single points in four functionals, with PBE0's charges and bond orders, in the DFT code (22 atoms): 84 s on 8 vCPUs (AMD EPYC).", "PBE0-D3(BJ) relaxations and vibrations, in the DFT code (7 atoms): 20 s on 4 vCPUs (AMD EPYC).", "single points in four functionals, with PBE0's charges and bond orders, in the DFT code (7 atoms): 19 s on 4 vCPUs (AMD EPYC).", "CCSD(T) in a triple-zeta basis, and MP2 in a quadruple-zeta one, in the DFT code (29 atoms): 26 s on one H200.", "CCSD(T) in a triple-zeta basis, and MP2 in a quadruple-zeta one, in the DFT code, in which at least one calculation stopped for want of memory (22 atoms): 118 s on 16 vCPUs (AMD EPYC).", "CCSD(T) in a triple-zeta basis, and MP2 in a quadruple-zeta one, in the DFT code (22 atoms): 848 s on 32 vCPUs (Intel Xeon).", "CCSD(T) in a triple-zeta basis, and MP2 in a quadruple-zeta one, in the DFT code (7 atoms): 9 s on 4 vCPUs (AMD EPYC).", "PBE0-D3(BJ) single points of the two unrelaxed fragments, in the DFT code (22 atoms): 8 s on 8 vCPUs (AMD EPYC)."]}